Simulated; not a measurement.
{"formula": "DyZn", "space_group": "Pm-3m", "property": "plasma frequency and Fermi velocity", "method": {"name": "r²SCAN", "program": "Our DFT code and BoltzTraP2 26.3.1", "known_error": "In our tests on 28 metals, its plasma frequencies missed the measured ones by 13% in the median and were mostly too high, most of all in the magnets Fe and FeSn, at 1.7 and 2.6 times the measured."}, "notes": ["BoltzTraP2 interpolated the bands from 168 irreducible k-points. The sums over the Fermi surface are at 300 K, without spin–orbit coupling. The plasma frequency is Drude's, unscreened. All electrons are taken to have one mean free path λ, which isn't calculated. Correlations that make electrons heavier are left out.", "These are the figures of the magnetic order that is given, and can change much with that order.", "The remaining notes are on the crystal's structure and ground state.", "Dy is calculated as trivalent, with its 4f electrons held in the core, so their moment and levels are left out. Its PAW file is pslibrary's, regenerated with an added f projector that was set by agreement with VASP."], "caution": "The crystal's structure or ground state is in some doubt; see the notes after the results.", "values": {"plasma_frequency_eV": 4.32, "rms_fermi_velocity_1e5_m_per_s": 3.87, "resistivity_times_mean_free_path_1e-16_ohm_m2": 11.4, "spin_polarisation_of_current_percent": -2}, "structure": {"cell": {"a": 3.544}, "sites": [["Dy", "1a", 0, 0, 0], ["Zn", "1b", 0.5, 0.5, 0.5]], "relaxed_in": "r²SCAN", "starting_structure": "a calculated one from the Materials Project"}, "ground_state": {"method": "r²SCAN", "program": "our DFT code", "energy_above_hull_meV_per_atom": 0, "magnetic_order_without_4f_moments": "ferromagnetic", "kind_of_order_is_decided_in_this_method": false}, "notes_on_the_results": {"notes": ["The mean plasma frequency is 3.03 eV for the majority spin and 3.08 eV for the minority spin, which add in squares. In these sums the two spins have 0.57 and 0.49 states per eV and atom, with root-mean-square velocities of 3.69 and 4.07 × 10⁵ m/s. With one relaxation time, the current's spin polarisation is 2%, in favour of the minority spin.", "The remaining notes are on the crystal's structure and ground state.", "DFT often gives a metal weak moments, outside its 4f shells, that the real one lacks, so this one's may not be real."]}, "run_times": {"this_property": ["Our DFT code, r²SCAN single point with band energies, 3 runs (2 atoms, 4,394 k-points, spin-polarised): from 15 s (bands at 70 k-points) to 21 s (bands at 320 k-points) on 4 vCPUs (AMD EPYC), summing to 52 s.", "BoltzTraP2, band interpolation and Boltzmann transport, 2 runs (2 atoms, 6 bands): 11 s (168 irreducible k-points) and 12 s (70 irreducible k-points) on 4 vCPUs (Intel Xeon).", "Together these used 5.0 vCPU-minutes."]}}